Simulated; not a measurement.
{"formula": "BiSn4Te5", "space_group": "I4/m", "property": "Bader charges", "method": {"name": "r²SCAN+rVV10, with Bader's analysis of the density", "program": "our DFT code", "known_error": "In our tests on over 100 crystals, our DFT code's and VASP's mean charges of an element differed by 0.01 e in the median, and by about 0.3 e at most, in perchlorates, where our DFT code's match a calculation with all the electrons."}, "notes": ["A Bader charge is not an oxidation state: in a salt it's usually smaller, and in an alloy it also counts how the atoms share the space.", "Our own script averages the atoms' charges, and gives any maximum of the density on a bond between two like atoms of a non-metal or metalloid to those atoms.", "Electrons between the atoms, as in an electride, count as an atom's unless the density has a maximum there.", "The values leave out spin–orbit coupling."], "values": {"mean_charges_e": {"Bi": 0.54, "Sn": 0.66, "Te": -0.63}, "mean_basin_volumes_Å3": {"Bi": 29.3, "Sn": 26.2, "Te": 37.1}}, "structure": {"cell": {"a": 10.018, "c": 6.37}, "sites": [["Bi", "2a", 0, 0, 0], ["Sn", "8h", 0.1997, 0.3996, 0], ["Te", "2b", 0, 0, 0.5], ["Te", "8h", 0.0999, 0.6985, 0]], "relaxed_in": "r²SCAN+rVV10", "starting_structure": "a calculated one from the Alexandria database"}, "ground_state": {"method": "r²SCAN+rVV10", "program": "our DFT code", "energy_above_hull_meV_per_atom": 52, "magnetic_order": "none"}, "notes_on_the_results": {"notes": ["The remaining notes are on the crystal's structure and ground state.", "Spin–orbit coupling takes the ground state's density of states at the Fermi level from 0.47 to 0.27 per eV per atom."]}, "run_times": {"this_property": ["Our DFT code, r²SCAN+rVV10 single point with Bader charges (10 atoms, 320 k-points): 21 s on 16 vCPUs (Intel Xeon)."]}}